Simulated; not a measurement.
{"formula": "C2H5N3NaO4PS", "space_group": "P-1", "property": "Bader charges", "method": {"name": "r²SCAN+rVV10, with Bader's analysis of the density", "program": "our DFT code", "known_error": "In our tests on over 100 crystals, our DFT code's and VASP's mean charges of an element differed by 0.01 e in the median, and by about 0.3 e at most, in perchlorates, where our DFT code's match a calculation with all the electrons."}, "notes": ["Sites are numbered by element in the order of the structure's list, and are given only where an element's atoms differ by 0.05 e or more.", "A Bader charge is not an oxidation state: in a salt it's usually smaller, and in an alloy it also counts how the atoms share the space.", "Our own script averages the atoms' charges, and gives any maximum of the density on a bond between two like atoms of a non-metal or metalloid to those atoms.", "The remaining notes are on the crystal's structure and ground state.", "The gap in r²SCAN+rVV10 is typically 20 to 30% too narrow, by our tests."], "caution": "The crystal's structure or ground state is in some doubt; see the notes after the results.", "structure": {"cell": {"a": 5.771, "b": 6.635, "c": 10.362, "alpha": 91.76, "beta": 94.12, "gamma": 107.23}, "sites": [["Na", "2i", -0.0342, 0.3417, 0.2796], ["C", "2i", 0.2488, 1.0104, 0.1498], ["C", "2i", 0.3127, 0.7114, 0.0247], ["P", "2i", 0.4953, 0.2196, 0.7264], ["O", "2i", 0.166, 0.1625, 0.1424], ["O", "2i", 0.2614, 0.6064, 0.9197], ["O", "2i", 0.3641, 0.6558, 0.6004], ["O", "2i", 0.3238, 0.607, 0.3376], ["N", "2i", 0.1907, 0.8553, 0.0511], ["N", "2i", 0.4001, 0.9896, 0.2497], ["N", "2i", 0.4889, 0.6985, 0.1146], ["H", "2i", 0.0561, 0.8583, 0.9803], ["H", "2i", 0.3426, 0.6522, 0.5052], ["H", "2i", 0.4209, 0.4102, 0.9057], ["H", "2i", 0.4557, 0.5564, 0.6184], ["H", "2i", 0.5368, 0.8826, 0.6832], ["S", "2i", 0.1667, 0.1235, 0.6432]], "relaxed_in": "r²SCAN+rVV10", "starting_structure": "a calculated one from the Materials Project"}, "values": {"mean_charges_e": {"Na": 0.91, "C": 2.01, "P": 3.31, "O": -1.34, "N": -1.54, "H": 0.57, "S": -1.09}, "charges_of_unlike_sites_e": {"O1": -1.28, "O2": -1.27, "O3": -1.27, "O4": -1.54, "N1": -1.35, "N2": -1.66, "N3": -1.62, "H1": 0.53, "H2": 0.64, "H3": 0.52, "H4": 0.61, "H5": 0.54}, "mean_basin_volumes_Å3": {"Na": 9.7, "C": 4.0, "P": 4.8, "O": 18.3, "N": 14.6, "H": 2.1, "S": 37.5}}, "ground_state": {"method": "r²SCAN+rVV10", "program": "our DFT code", "energy_above_hull_meV_per_atom": 99, "magnetic_order": "none"}, "notes_on_the_results": {"notes": ["The remaining notes are on the crystal's structure and ground state.", "The crystal's relaxation moved far from the starting structure."]}, "run_times": {"this_property": ["Our DFT code, r²SCAN+rVV10 single point with Bader charges (34 atoms, 120 k-points): 28 s on 16 vCPUs (AMD EPYC)."]}}